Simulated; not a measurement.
{"formula": "LiAgPu2S4", "space_group": "P2/m", "property": "refractive index and optical absorption", "method": {"name": "r²SCAN by independent particles, moved to HSE06's gap, without excitons, local fields, phonons or spin–orbit coupling", "program": "dft", "known_error": "We have no test on magnets, and in our tests on 54 other crystals with direct gaps over 1.2 eV, it missed the refractive index measured below the gap by 3% on average."}, "notes": ["Spin–orbit coupling, which is left out, splits a partly filled f shell, and may change the gap and this spectrum markedly.", "The onsets share the error of HSE06's gap. We have no test on such magnets, and in our tests on four magnetic dioxides of actinides HSE06 missed the measured gap by 0.3 eV on average.", "Coordinates of k are in the reciprocal axes of the conventional cell.", "The remaining notes are on the crystal's structure and ground state.", "A partly filled 5f shell has several states in r²SCAN, and a calculation can end in one that is up to 0.1 eV per atom above the lowest, with another gap and another ranking of the magnetic orders.", "r²SCAN puts the filled 5f levels of plutonium too high and the empty ones too low, so the real gap may be much wider than r²SCAN's.", "The ground state's two gaps alone don't show whether spin–orbit coupling has inverted the bands.", "r²SCAN can choose the wrong magnetic order, or give one to a crystal that really has none."], "caution": "Some of these results are doubtful; see the notes after them.", "structure": {"cell": {"a": 6.507, "b": 4.081, "c": 7.045, "beta": 111.27}, "sites": [["Li", "1a", 0, 0, 0], ["Ag", "1f", 0, 0.5, 0.5], ["Pu", "1e", 0.5, 0.5, 0], ["Pu", "1g", 0.5, 0, 0.5], ["S", "2m", 0.2497, 0, 0.7545], ["S", "2n", 0.2519, 0.5, 0.2463]], "relaxed_in": "r²SCAN", "starting_structure": "a calculated one from the Alexandria database"}, "values": {"refractive_index_at_long_wavelengths": 2.58, "electronic_permittivity": 6.65, "refractive_index_at_589_nm": 2.89, "refractive_index_at_589_nm_by_polarisation": {"perpendicular to the bc plane": 2.51, "along b": 3.06, "along c": 3.08}, "birefringence_at_long_wavelengths": 0.329, "birefringence_at_589_nm": 0.565, "abbe_number": null, "onset_of_direct_absorption_at_1_per_μm_eV": 2.33, "onset_above_band_gap_eV": 0.62, "onset_of_direct_absorption_at_10_per_μm_eV": 2.53, "direct_absorption_at_589_nm_per_μm": 0, "efficiency_of_an_ideal_solar_cell_0.5_μm_thick_by_direct_absorption_percent": 11.3}, "ground_state": {"method": "r²SCAN", "program": "dft", "energy_above_hull_meV_per_atom": 23, "magnetic_order": "ferromagnetic", "kind_of_order_is_decided_in_this_method": false}, "notes_on_the_results": {"notes": ["Every transition is moved up by 1.64 eV, which makes the least direct gap 2.12 eV, as in HSE06. The band gap in HSE06 is 1.71 eV, and without phonons nothing is absorbed between the two.", "The transition across r²SCAN's least direct gap, at the zone-boundary point k = (0, 0.5, 0.5), is forbidden or nearly so: its Kane energy 2|p|²/m is under 0.01 eV. No transition at that point up to 3.0 eV higher has a mean Kane energy of 1 eV.", "Some polarisation reaches 1 per μm at 2.30 eV, and at 2.40 eV all of them do, a spread of 0.10 eV. The first polarisation lies along b and the last at 4° from a, 90° apart.", "Up to 9 eV, the mean ε₂, smoothed by 0.1 eV, has peaks of 5.6 at 2.9 eV and 7.2 at 6.5 eV.", "The mean index rises by 0.4378 from 656 to 486 nm, for an Abbe number of 4.3, which doesn't count, since the crystal absorbs at or near those wavelengths.", "Sunlight (AM1.5G) offers 22.2 mA/cm² above the band gap of 1.71 eV, of which a film 500 nm thick on a mirror, with no reflection at its front, absorbs 8.9 by direct transitions. With only the radiative loss of a perfect absorber with that gap, a film's efficiency would be 11.3%. With so indirect a gap a real film also absorbs with a phonon's help, as silicon does, and could be far more efficient. That is as uncertain as the absorption near the edge.", "The shift exceeds the gap that it corrects, so the strength of the absorption near the edge is uncertain. Where that absorption is strong, the index is uncertain too, even at long wavelengths. In a magnet one shift for all transitions is crude, and those within an ion's own shell, which colour many such crystals, are missing. With Pu, spin–orbit coupling could lower the edge by anything from almost nothing to about 1.2 eV, and no value from this spectrum is corrected for that. If p, d or f levels of Pu form a band edge, spin–orbit coupling mixes them, which can brighten a weak or forbidden transition, though not one that parity forbids, and can shrink the spread between polarisations. r²SCAN misplaces the f levels of Pu, so the transitions from or to them are unreliable.", "The remaining notes are on the crystal's structure and ground state.", "The ground state's moments on plutonium are the spins alone, without the orbital moments that spin–orbit coupling brings. The real moments on plutonium, and their order, may be quite different, or they may vanish.", "The magnetic order is undecided, since the runs disagree on how the lowest states rank."]}, "run_times": {"this_property": ["HSE06 single point with band energies, 2 runs (8 atoms, 50 k-points, bands at 8 k-points, spin-polarised): 3.3 to 5.0 min each on 16 vCPUs (Intel Xeon).", "PBEsol+U single point, 2 runs (8 atoms, 18 k-points, spin-polarised): 12 to 30 s each on 4 vCPUs (Intel Xeon).", "PBEsol+U search for the lowest filling of the orbitals (8 atoms, 18 k-points, spin-polarised, light settings): 25 s on 4 vCPUs (Intel Xeon).", "r²SCAN single point with independent-particle optics, 2 runs (8 atoms, 576 k-points, spin-polarised): 4.0 min (1 k-point for the optics, 35 empty bands) and 9.3 min (58 empty bands, k·p interpolation between the k-points) on 16 vCPUs (Intel Xeon).", "Together these used 5.8 vCPU-hours."]}}